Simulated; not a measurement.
{"property": "core-level binding energies and their shifts (XPS)", "surface": "bare CoSi₂(111), ending in a Si–Co–Si trilayer", "species": "SiMe3(OH) (hydroxytrimethylsilane), adsorbed whole. Its O is bonded to 1 Si of the surface.", "structure_from": "r²SCAN+rVV10 in our DFT code relaxed it, after a search with a learned potential. It's the lowest structure found in which the adsorbate stays whole, and its reactions, which may lead lower, weren't searched for. In that functional it lies at -0.95 eV from the clean slab and the free adsorbate.", "series": ["Core levels after adsorption of trimethylsilyl compounds, Me3SiX, on bare CoSi₂(111), ending in a Si–Co–Si trilayer, changing the group X", "Core levels after adsorption of SiMe3(OH) on bare silicides and aluminides, changing the compound"], "slab": "The slab was cut from the bulk crystal, with 3 Si–Co–Si trilayers. The lowest is held at the bulk's places. Here its cell has 55 Si, 27 Co, 3 C, 10 H and O in all, on 1.10 nm², which makes 0.91 of the added species per nm².", "definition": "A binding energy is the energy that takes one electron out of that atom's core shell, with the other electrons relaxed and the nuclei held, as in the main line of an X-ray photoelectron spectrum (XPS). It counts from the Fermi level. For a shift from a gas, the clean face's work function is added. A shift is this line less the other, so that a positive one is a higher binding energy. Its initial-state part is the change in the depth of the shell's Kohn–Sham level without a hole, and its final-state part is the rest, which is negative where the hole is better screened. Satellites, multiplets and vibrations are left out.", "method": "Plane-wave PAW DFT in VASP 6.6.1, in r²SCAN, RPBE and PBEsol, all on that one structure, with a cutoff of 450 eV, real-space projectors, Gaussian smearing of 0.15 eV, a shifted 3×3 mesh, and the Coulomb kernel cut off across the vacuum. The PAW files are Si_GW, Co, C, H and O. Each energy is the difference of two self-consistent total energies, with and without the hole (ΔSCF). The hole is spherical and has no spin, and the rest of the core is frozen. The runs have no spin. The electron goes to the Fermi level. Our own classical correction, for a charge and its mirror image with the calculated dipole, takes out the repulsion of the hole's periodic images. Charges are Bader's, from critic2, and count the hole's own. They're only a rough guide to a shift, since a hole makes its atom's basin swell, and the border between two atoms of one element moves easily. So a species' gain of Bader electrons overstates what the hole draws from the slab, most of all where its atom is bonded to the surface. A bond here is a distance within about 0.4 Å of the sum of two covalent radii.", "scale": "The calculation gives only differences, so each functional is made to match one measured line of each element, which no shift depends on: Si 2p3/2 at 107.1 eV in SiH4 gas (our estimate from the 107.3 eV that Ozaki et al., 2016 give for Si 2p, which we take for the doublet's centre); O 1s at 539.9 eV in H2O gas (as given by Ozaki et al., 2016); C 1s at 290.84 eV in CH4 gas (as given by Wang and Chong, 2025); Co 2p3/2 at 778.06 eV from the Fermi level in CoTe₂ (as given by Shelke et al., 2025).", "known_errors": "Our lab check was on faces of metals, clean and with atoms or small molecules. r²SCAN missed 19 measured shifts of the substrate's own top atoms by 0.07 eV on average, or 20% of their mean size (RPBE by 0.06 eV and PBEsol by 0.06 eV), and by 0.1 at most, and had the right sign in 15 of the 15 of 0.2 eV or more. It missed 34 binding energies by 0.20 eV on average, or 0.05% (RPBE by 0.26 eV and PBEsol by 0.27 eV), and by 0.7 at most. In a change of those from one species or surface to another it missed by 0.29 eV, or 23% of the changes' mean size. That met our own marks. It had no case like this one, with such a species on this sort of substrate, so these values' errors may be larger. The scale of Co is set in a metallic crystal, and carries over to other materials less well. On such scales r²SCAN's binding energies of gases were off from measurements by -0.1 to +0.1 eV for Sn, -1.2 to -0.3 eV for Ti, -1.1 to -0.3 eV for Cr, +0.3 to +0.4 eV for Fe and +0.2 to +0.9 eV for Co (at most 0.3%), and no other element was tested. A distance between such a line and another element's has that error too, and shifts between like compounds should be surer. On the molecules by which we chose the PAW files, r²SCAN's shifts differed on average from those of all-electron PySCF, whose whole core relaxes, by 0.18 eV for Si (7%; 6 molecules; 0.11 eV in the final-state part alone), 0.03 eV for O (2%; 8 molecules; 0.05 eV in the final-state part alone), 0.05 eV for C (1%; 10 molecules; 0.03 eV in the final-state part alone) and 0.04 eV for Co (5%; 2 molecules; 0.17 eV in the final-state part alone). In tests on Al, Cu or Ru, a line moved by 0.02 eV on average and 0.07 at most with the holes twice as far apart, at the same coverage (6 holes, in PBEsol); by 0.01 eV on average and 0.02 at most with a finer k-mesh (6 holes, in PBEsol); by 0.04 eV on average and 0.14 at most with a cutoff of 600 eV and exact projectors (6 holes, in r²SCAN). At the top of a tall species the holes' distance moved one by 0.11 eV. No thicker slab of a metal was tested. No shift of a surface species from a free molecule was checked against measurements, and such a one also has the error of the face's vacuum level. The lines are for this coverage, and include the field of the species in the other cells. In three PBEsol tests outside metals, a quarter of the coverage moved a line by 0.14 to 0.37 eV, or 14 to 27% of the species' change to the vacuum level. A line also depends on its structure: bonds 0.02 Å shorter moved one molecule's Hf 4f by 0.22 eV.", "substrate": {"about": "Its own lines are of a hole in a supercell of 81 atoms of the bulk crystal, at the slab's calculated lattice. The scales' crystals have lattices of their own, so even a pure metal's line can differ a little from the one that sets its scale.", "binding_energy_eV": {"Co 2p3/2": {"r²SCAN": 778.54, "RPBE": 778.61, "PBEsol": 778.59}, "Si 2p3/2": {"r²SCAN": 99.39, "RPBE": 99.5, "PBEsol": 99.58}}, "clean_face's_work_function_eV": {"r²SCAN": 5.29, "RPBE": 5.06, "PBEsol": 5.2}, "work_function_with_the_species_in_r²SCAN_eV": 3.92}, "lines": [{"line": "Si 2p3/2", "atom": "Si1", "which_is": "Si in SiMe3(OH), bonded to O and 3 C", "atoms_like_it_with_itself": 1, "bond_lengths_ang": {"O": [1.75], "C": [1.84, 1.85, 1.85]}, "height_over_the_clean_face's_outermost_heavy_atom_ang": 3.3, "doubt": "With a hole in every cell the work function is under 2 eV, so the species probably draws too many electrons. In one such test, putting the holes twice as far apart cut those by 30%, and the line by 0.11 eV.", "binding_energy_eV": {"r²SCAN": 101.68, "RPBE": 101.66, "PBEsol": 101.61}, "shifts": [{"from": "the substrate's own line", "eV": {"r²SCAN": 2.29, "RPBE": 2.16, "PBEsol": 2.03}, "initial-state_part_in_r²SCAN_eV": 0.39, "final-state_part_in_r²SCAN_eV": 1.9}, {"from": "free SiMe3(OH)'s Si bonded to O and 3 C", "eV": {"r²SCAN": 0.5, "RPBE": 0.33, "PBEsol": 0.35}, "initial-state_part_in_r²SCAN_eV": 2.23, "final-state_part_in_r²SCAN_eV": -1.73}], "in_r²SCAN": {"bader_charge_without_and_with_the_hole_e": [2.87, 2.1], "species'_gain_of_bader_electrons_with_the_hole": 0.4, "correction_for_the_hole's_images_already_included_eV": -0.15}}, {"line": "O 1s", "atom": "O2", "which_is": "O in SiMe3(OH), bonded to H and Si, and to Si of the surface", "atoms_like_it_with_itself": 1, "bond_lengths_ang": {"H": [0.98], "Si": [1.75], "surface Si": [1.87]}, "height_over_the_clean_face's_outermost_heavy_atom_ang": 1.7, "binding_energy_eV": {"r²SCAN": 533.26, "RPBE": 533.2, "PBEsol": 533.25}, "shifts": [{"from": "free SiMe3(OH)'s O bonded to H and Si", "eV": {"r²SCAN": 0.42, "RPBE": 0.22, "PBEsol": 0.31}, "initial-state_part_in_r²SCAN_eV": 3.51, "final-state_part_in_r²SCAN_eV": -3.09}], "in_r²SCAN": {"bader_charge_without_and_with_the_hole_e": [-1.55, -1.05], "species'_gain_of_bader_electrons_with_the_hole": 0.41, "correction_for_the_hole's_images_already_included_eV": -0.04}}, {"line": "C 1s", "atom": "C3", "which_is": "C in SiMe3(OH), bonded to 3 H and Si", "atoms_like_it_with_itself": 3, "bond_lengths_ang": {"H": [1.09, 1.09, 1.09], "Si": [1.85]}, "height_over_the_clean_face's_outermost_heavy_atom_ang": 3.5, "doubt": "With a hole in every cell the work function is under 2 eV, so the species probably draws too many electrons. In one such test, putting the holes twice as far apart cut those by 30%, and the line by 0.11 eV.", "binding_energy_eV": {"r²SCAN": 284.57, "RPBE": 284.7, "PBEsol": 284.63}, "shifts": [{"from": "free SiMe3(OH)'s C bonded to 3 H and Si", "eV": {"r²SCAN": 0.0, "RPBE": -0.07, "PBEsol": -0.09}, "initial-state_part_in_r²SCAN_eV": 1.57, "final-state_part_in_r²SCAN_eV": -1.57}], "in_r²SCAN": {"bader_charge_without_and_with_the_hole_e": [-0.76, -1.47], "species'_gain_of_bader_electrons_with_the_hole": 0.26, "range_of_the_like_atoms'_initial-state_shifts_from_this_one_eV": [-0.01, 0.26], "correction_for_the_hole's_images_already_included_eV": -0.22}}, {"line": "Si 2p3/2", "atom": "Si4", "which_is": "surface Si bonded to 3 Co and 3 Si, and to O of the species", "atoms_like_it_with_itself": 1, "bond_lengths_ang": {"Co": [2.26, 2.27, 2.29], "Si": [2.56, 2.57, 2.6], "species O": [1.87]}, "height_over_the_clean_face's_outermost_heavy_atom_ang": -0.1, "binding_energy_eV": {"r²SCAN": 99.7, "RPBE": 99.76, "PBEsol": 99.85}, "shifts": [{"from": "the substrate's own line", "eV": {"r²SCAN": 0.31, "RPBE": 0.27, "PBEsol": 0.27}, "initial-state_part_in_r²SCAN_eV": 0.36, "final-state_part_in_r²SCAN_eV": -0.05}], "in_r²SCAN": {"bader_charge_without_and_with_the_hole_e": [0.9, 0.07], "correction_for_the_hole's_images_already_included_eV": 0.0}}], "agreement_of_the_functionals": {"shifts_whose_sign_they_agree_on": 4, "shifts_whose_sign_they_disagree_on": 0, "other_shifts_within_0.1_eV_of_zero_in_one_or_more": 1, "their_mean_span": "0.15 eV, or 21% of the shifts' mean size"}, "clean_face's_top_atoms'_binding_energies_in_r²SCAN_eV": ["Si bonded to 3 Co and 3 Si, 0.0 Å deep: 98.54", "Si bonded to 4 Co and 3 Si, 1.4 Å deep: 99.23", "Si bonded to 4 Co, 2.9 Å deep: 99.33"], "structure": {"about": "In Å, with z along the outward normal. The atoms with lines are numbered, and the rest of the species and the slab's nearest atoms follow.", "cell_ang": [[11.259, 0.0, 0.0], [-5.629, 9.75, 0.0], [0.0, 0.0, 24.0]], "atoms": ["Si1 0.00 0.00 0.00", "O2 -0.47 0.66 -1.55", "C3 -0.84 -1.63 0.20", "Si4 -0.09 0.42 -3.37", "C 1.84 -0.12 -0.05", "H 2.21 -0.51 0.90", "H 2.30 0.85 -0.23", "H 2.17 -0.81 -0.84", "H -1.92 -1.55 0.03", "H -0.69 -2.01 1.22", "H -0.45 -2.37 -0.50", "C -0.64 1.29 1.18", "H -0.40 1.01 2.21", "H -0.18 2.26 0.98", "H -1.72 1.39 1.11", "H -1.28 1.20 -1.58", "Co -0.08 -1.75 -4.01", "Co 1.79 1.49 -4.02", "Co -1.99 1.52 -4.06", "Si -1.97 -0.67 -4.73", "Si -0.09 2.60 -4.72", "Si 1.82 -0.68 -4.73", "Si -1.98 3.66 -3.31", "Si 3.66 0.43 -3.32", "Si -3.84 0.44 -3.31", "Si 1.78 -2.83 -3.30", "Si -1.95 -2.83 -3.31", "Co 3.68 -1.75 -3.93"]}, "run_times": ["the ground state of a slab in VASP, in PBEsol and then RPBE and then r²SCAN (96 atoms): 1,719 s on 16 vCPUs (Intel Xeon).", "a core hole of a slab in VASP, in PBEsol and then RPBE and then r²SCAN, 4 runs (96 atoms): 1,091 to 1,983 s each on 16 vCPUs (AMD EPYC)."]}